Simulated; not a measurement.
{"formula": "SrIn2O4", "space_group": "Pnma", "property": "point defect", "of": {"defect": "Li on Sr's site"}, "method": {"name": "HSE06 supercell at one k-point, with the atoms relaxed from where r²SCAN left them after a search in PBEsol, and corrected for its size, with r²SCAN's changes of energy in a larger supercell of 168 atoms", "program": "VASP 6.6.1, with our DFT code for the band gap and the permittivities, and pydefect 0.10.1 for the correction", "known_error": "Only two deep acceptors' levels were checked, which were 0.06 and 0.13 eV deeper than measured; those tests had no larger supercell and no relaxation in the hybrid."}, "notes": ["Charges from +1 to −1 were calculated, in a supercell of 84 atoms whose images lie 9.8 Å apart. There, at one mean-value k-point, away from Γ, VASP relaxed 25 defect structures with PBEsol, and then, with r²SCAN, the best at each charge that the defect held. A relaxation stops, often at its first step in the second functional, once it is predicted to gain under 4 meV more in the first or 8 meV in the second, and that gain is counted. One that runs out of steps may have up to 50 meV left. The size correction (after Kumagai and Oba) uses a static permittivity of 12.5 to 14.5 by axis.", "This Li has no valence electron left to give once the defect's charge is −1, so at +1 the further holes are on the host's atoms. Only the nearest neighbours are listed, so longer bonds may be left out.", "The remaining notes are on the crystal's structure and ground state.", "The gap in r²SCAN is typically 20 to 30% too narrow, by our tests."], "caution": "Some of these results are doubtful; see the notes after them.", "structure": {"cell": {"a": 9.85, "b": 3.276, "c": 11.531}, "sites": [["Sr", "4c", 0.2442, 0.25, 0.1526], ["In", "4c", 0.0695, 0.25, 0.3887], ["In", "4c", 0.0812, 0.25, 0.8939], ["O", "4c", 0.0805, 0.25, 0.5745], ["O", "4c", 0.2933, 0.25, 0.8334], ["O", "4c", 0.3792, 0.25, 0.5211], ["O", "4c", 0.4773, 0.25, 0.2828]], "relaxed_in": "r²SCAN", "starting_structure": "a measured one from the Crystallography Open Database"}, "values": {"host_band_gap_eV": 3.48, "stable_charges": [1, -1], "transition_levels": [{"charges": "+1/-1", "above_valence_band_eV": 1.08, "below_conduction_band_eV": 2.4}]}, "ground_state": {"method": "r²SCAN", "program": "our DFT code", "energy_above_hull_meV_per_atom": 0, "magnetic_order": "none"}, "notes_on_the_results": {"notes": ["VASP then relaxed the perfect cell and three of the defect's structures in HSE06, on the same lattice. The perfect cell's atoms moved by up to 0.01 Å, which gained 0.02 eV, and the defect's structures were given the same moves beforehand. The valence-band top is the perfect cell's highest level, moved by r²SCAN's step from its k-point to the true top. The gap of 3.48 eV is HSE06's by our DFT code on r²SCAN's structure, plus the 0.02 eV by which relaxing widened it at the cell's k-point.", "With r²SCAN, VASP also relaxed the states that are stable or nearly so in a larger supercell, of 168 atoms whose images lie 13.9 Å apart, and corrected them likewise. That changed their energies by −0.04 eV at +1, −0.04 eV at 0 and −0.07 eV at −1. HSE06 wasn't run in that cell, and its energies at those charges are given the same changes.", "As the Fermi level rises through the gap, the defect's charge goes from +1 to −1. (+1/−1) lies 1.08 eV above the valence-band top and 2.40 eV below the conduction-band bottom. It takes more than one electron at once (negative U), and there the charge 0 lies 0.49 eV higher.", "Counting from the valence-band top, the study from r²SCAN's energies, in HSE06's gap of 3.46 eV on r²SCAN's structure, has (+1/−1) at 0.96 eV.", "At a charge of −1, it has 4 O at 2.21 Å, where Sr had 8 O at 2.54 to 2.74 Å (of which 4 O are now 3.33 to 3.52 Å away), and lies 0.9 Å off the site. At a charge of +1, it has 4 O at 1.94 to 2.43 Å, where Sr had 8 O at 2.54 to 2.74 Å (of which 4 O are now 3.13 to 3.64 Å away), and lies 0.8 Å off the site, and one O atom has moved 1.2 Å off its site, and two O have formed a bond of 1.48 Å.", "The defect's own relaxation in HSE06 gained 0.09 eV at +1, 0.05 eV at 0 and 0.01 eV at −1.", "The following capture's numbers are only for information, and aren't settled, since one of its two states isn't counted as stable. At a charge of 0 the defect can capture an electron from the conduction-band bottom, which frees 2.89 eV. The atoms then move, by 2.5 amu^½ Å in mass-weighted distance, and give 1.17 eV to phonons, so the emission peaks at 1.73 eV. Of that relaxation, 0.29 eV is the correction for the cell's size, mostly for the ions' polarisation beyond it. The motion and its forces are only those within the cell. By the forces that set off that motion, the phonons' mean energy is 49 meV, and so the Huang–Rhys factor is 24. That makes the band 0.56 eV wide at half its height in the cold, and 0.65 eV at 300 K. The two states' parabolas cross 0.64 eV up, which is the classical barrier to capture without light. Any error in HSE06's gap passes into these energies. This capture is at the level (0/−1), 0.59 eV above the valence-band top and 2.89 eV below the conduction-band bottom. That isn't among the levels above, since the state at a charge of 0 misses being stable by 0.49 eV where it comes nearest. In that state, with one unpaired electron and 62% of the atoms' spin on one O, it has 4 O at 2.04 to 2.31 Å, where Sr had 8 O at 2.54 to 2.74 Å (of which 4 O are now 3.24 to 3.61 Å away), and lies 0.8 Å off the site.", "HSE06 often makes so wide a gap too narrow, by a few tenths of an eV or, in the widest, by over 2 eV, so levels may lie further from one edge or both than is given, and one just inside the true gap may be missed."]}, "run_times": {"this_property": ["Our DFT code, r²SCAN single point (28 atoms, 24 k-points): 14 s on 4 vCPUs (Intel Xeon 6975P-C).", "Our DFT code, HSE06 single point with band energies (28 atoms, 24 k-points, bands at 7 k-points): 2.5 min on 16 vCPUs (AMD EPYC).", "Our DFT code, r²SCAN single point with band energies (28 atoms, 81 k-points, bands at 4 k-points): 41 s on 4 vCPUs (Intel Xeon Platinum 8259CL).", "Our DFT code, r²SCAN DFPT Γ-point phonons, permittivity and Born charges with their ground state (28 atoms, 48 k-points, further k-points of its own for the field's response): 22 min on 4 vCPUs (Intel Xeon Platinum 8259CL).", "pydefect, finite-size charge corrections, 40 runs: 2 to 4 s each on 4 vCPUs, summing to 1.9 min.", "Its runs, timed or not, include those on the perfect crystal, and the semilocal search for the defect's structures."]}}